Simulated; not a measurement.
{"formula": "Pd6ZnAl5", "space_group": "Immm", "property": "plasma frequency and Fermi velocity", "method": {"name": "r²SCAN", "program": "The DFT code and BoltzTraP2 26.3.1", "known_error": "In our tests on 28 metals, its plasma frequencies missed the measured ones by 13% in the median and were mostly too high, most of all in the magnets Fe and FeSn, at 1.7 and 2.6 times the measured."}, "notes": ["The sums over the Fermi surface are at 300 K, without spin–orbit coupling. The plasma frequency is Drude's, unscreened. All electrons are taken to have one mean free path λ, which isn't calculated. Correlations that make electrons heavier are left out."], "caution": "Some of these results are doubtful; see the notes after them.", "structure": {"cell": {"a": 4.306, "b": 6.103, "c": 12.924}, "sites": [["Pd", "4g", 0, 0.2546, 0], ["Pd", "8l", 0, 0.2476, 0.3312], ["Zn", "2b", 0, 0.5, 0.5], ["Al", "2c", 0.5, 0.5, 0], ["Al", "4i", 0, 0, 0.1652], ["Al", "4j", 0.5, 0, 0.3334]], "relaxed_in": "r²SCAN", "starting_structure": "a calculated one from the Alexandria database"}, "values": {"plasma_frequency_eV": 7.7, "rms_fermi_velocity_1e5_m_per_s": 10.2, "resistivity_times_mean_free_path_1e-16_ohm_m2": 8.66, "lowest_plasma_frequency_eV": 7.51, "highest_plasma_frequency_eV": 7.82, "resistivity_times_mean_free_path_along_best_axis_1e-16_ohm_m2": 8.35, "resistivity_times_mean_free_path_along_worst_axis_1e-16_ohm_m2": 9.16}, "ground_state": {"method": "r²SCAN", "program": "dft", "energy_above_hull_meV_per_atom": 25, "magnetic_order": "none"}, "notes_on_the_results": {"notes": ["The plasma frequency is 7.82 eV along a, 7.77 along b and 7.51 along c, with a root mean square of 7.70. On their own k-mesh, these sums have 0.31 states per eV and atom at the Fermi level.", "The resistivity times λ is 8.35 × 10⁻¹⁶ Ω m² along a, 8.52 along b and 9.16 along c, with a harmonic mean of 8.66.", "A check of the slopes at some points suggests that the interpolation makes the plasma frequency about 4% too low."]}, "run_times": {"this_property": ["r²SCAN single point with band energies, 25 runs (12 atoms, 243 k-points): from 9 s (bands at 192 k-points) to 30 s (bands at 980 k-points) on 16 vCPUs (AMD EPYC), summing to 8.2 min.", "BoltzTraP2, band interpolation and Boltzmann transport, 4 runs (12 atoms, 7 bands): from 13 s (484 irreducible k-points) to 21 s (1,331 irreducible k-points) on 4 vCPUs (AMD EPYC), summing to 62 s.", "BoltzTraP2, band interpolation and Boltzmann transport, 2 runs (12 atoms, 7 bands): 83 s (4,063 irreducible k-points) and 7.2 min (10,774 irreducible k-points) on 32 vCPUs (AMD EPYC).", "Together these used 6.8 vCPU-hours."]}}